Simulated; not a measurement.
{"formula": "MnPd6Cu", "space_group": "Fm-3m", "property": "electric field gradients and quadrupole couplings", "method": {"name": "r²SCAN", "program": "our DFT code", "known_error": "In our tests on 74 crystals, none a known magnet or with a U, 83 quadrupole couplings lay typically 10% from the measured ones, but small ones can be far off, and in four salts with nearly degenerate d orbitals Fe's Mössbauer splittings were mostly 1.6 to 3 times too large."}, "notes": ["The gradients are for atoms at rest. Vzz is the tensor's principal value of largest size. A coupling is the size of eQVzz/h, for the isotope's tabulated quadrupole moment Q (Stone, IAEA, INDC(NDS)-0833, 2021).", "The gradient at Pd is what is left of large parts that cancel. In our repeats of gradients over 0.3 × 10²¹ V/m² that passed our other checks, our DFT code's and VASP's sizes differed by over a quarter at 3 of 36 sites of Pd and 12 of 55 of Pt.", "The remaining notes are on the crystal's structure and ground state.", "r²SCAN can give a metal moments that are too large, or that the real one lacks, and can choose the wrong order."], "caution": "Some of these results are doubtful; see the notes after them.", "values": {"sites": {"Mn": {"Vzz_1e21_V_per_m2": null}, "Pd": {"Vzz_1e21_V_per_m2": 2.45, "asymmetry": 0.15, "Vzz_axis": "along ⟨110⟩ (towards a neighbouring Mn)", "isotope": "105Pd", "quadrupole_coupling_size_MHz": 39.2, "highest_NQR_line_MHz": 11.7}, "Cu": {"Vzz_1e21_V_per_m2": 0.12, "asymmetry": 0.0, "isotope": "63Cu", "quadrupole_coupling_size_MHz": 0.639, "highest_NQR_line_MHz": 0.319}}}, "structure": {"cell": {"a": 7.748}, "sites": [["Mn", "4a", 0, 0, 0], ["Pd", "24d", 0, 0.25, 0.25], ["Cu", "4b", 0.5, 0.5, 0.5]], "relaxed_in": "r²SCAN", "starting_structure": "a calculated one, made by putting other elements into a structure from the Materials Project or the Crystallography Open Database and relaxing it with the learned potential PET-OMat"}, "ground_state": {"method": "r²SCAN", "program": "our DFT code", "energy_above_hull_meV_per_atom": 26, "magnetic_order": "antiferromagnetic", "kind_of_order_is_decided_in_this_method": false}, "notes_on_the_results": {"notes": ["In 10²¹ V/m², Vzz comes out as −0.09 (asymmetry 0.00) at Mn. That isn't given as a value, since it changes much with the k-points.", "At Pd, a coarser mesh of k-points changes the gradient by 6%.", "By Löwdin's projections, Pd's d orbitals hold 9.38 electrons, and dxy + dx²−y² − (dxz + dyz)/2 − dz² is −0.01, with z along the axis of Vzz. These counts move charge from anions to cations, so they compare only between sites with like neighbours, and to about 0.03 electron. A positive imbalance makes Vzz more positive, but uneven p orbitals, which aren't counted, often outweigh it.", "At Cu, a coarser mesh of k-points may change the gradient by up to a quarter, or by 0.04 × 10²¹ V/m² where it is small.", "The gradients are those of the magnetic state, whose order, uneven filling of the orbitals or slight distortion can give a site a gradient or an asymmetry that the structure's symmetry forbids. Where it makes a site's atoms differ, the largest is given. Vzz runs from +1.94 to +2.45 at Pd. An NQR line leaves out the hyperfine field of that order, which would split it.", "The remaining notes are on the crystal's structure and ground state.", "Another structure of this formula, one from Alexandria in space group P4/mmm, lies 11 meV per atom below the crystal.", "The magnetic order is undecided, since the lowest states are too close to rank with confidence."]}, "run_times": {"this_property": ["Our DFT code, r²SCAN single point with electric field gradients, 2 runs (16 atoms, spin-polarised): 27 s (500 k-points) and 42 s (864 k-points) on 16 vCPUs (AMD EPYC).", "Our DFT code, r²SCAN single point (16 atoms, 512 k-points, spin-polarised): 45 s on 16 vCPUs (AMD EPYC).", "Together these used 30 vCPU-minutes."]}}